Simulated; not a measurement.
{"formula": "PbTaNbO6", "space_group": "P-31c", "property": "band gap", "method": {"name": "HSE06, without phonons or spin–orbit coupling, but for the values that name the coupling", "program": "dft", "known_error": "In our tests on 25 oxides of early transition metals to which it gave 2 to 4 eV, HSE06 missed the measured gap, mostly an edge of absorption, by 0.4 eV on average, and was usually too wide."}, "notes": ["The change that spin–orbit coupling makes to the gap is from HSE06 made self-consistent with it."], "structure": {"cell": {"a": 5.33, "c": 10.611}, "sites": [["Pb", "2b", 0, 0, 0], ["Ta", "2c", "1/3", "2/3", 0.25], ["Nb", "2d", "2/3", "1/3", 0.25], ["O", "12i", 0.0004, 0.384, 0.1466]], "relaxed_in": "r²SCAN", "starting_structure": "a calculated one from the Alexandria database"}, "values": {"band_gap_eV": 3.47, "gap_type": "indirect", "valence_top_at": "Γ", "conduction_bottom_at": "M", "least_direct_gap_eV": 3.83, "least_direct_gap_at": "Γ", "band_gap_with_spin_orbit_eV": 3.31, "least_direct_gap_with_spin_orbit_eV": 3.53}, "ground_state": {"method": "r²SCAN", "program": "dft", "energy_above_hull_meV_per_atom": 31, "band_gap_eV": 2.69, "band_gap_with_spin_orbit_eV": 2.56, "magnetic_order": "none"}, "run_times": {"this_property": ["HSE06 single point with band energies, 2 runs (18 atoms): 20 s (32 k-points, bands at 1 k-point) and 37 s (48 k-points, bands at 2 k-points) on 16 vCPUs (Intel Xeon).", "HSE06+SOC single point with band energies (18 atoms, 32 k-points, bands at 1 k-point): 2.2 min on 32 vCPUs (Intel Xeon).", "Together these used 87 vCPU-minutes."]}}